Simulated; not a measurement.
{"formula": "Bi4Ta2O11", "space_group": "P-1", "property": "point defect", "of": {"defect": "N on O's site", "site": ["O", "2i", 0.0947, 0.6131, 0.118]}, "method": {"name": "HSE06 supercell at one k-point, with the atoms held where r²SCAN left them after a search in PBEsol, and corrected for its size", "program": "VASP 6.6.1, with our DFT code for the band gap and the permittivities, and pydefect 0.10.1 for the correction", "known_error": "Only two deep acceptors' levels were checked, which were 0.06 and 0.13 eV deeper than measured."}, "notes": ["In such a compound of Bi and Ta, HSE06's gap may be too wide as well as too narrow, and the levels' depths err with it.", "The remaining notes are on the crystal's structure and ground state.", "With spin–orbit coupling a gap in r²SCAN is usually too narrow, so it needn't be nearer the real one than the gap without."], "caution": "Some of these results are doubtful; see the notes after them.", "structure": {"cell": {"a": 6.613, "b": 7.668, "c": 9.942, "alpha": 79.01, "beta": 89.57, "gamma": 89.87}, "sites": [["Bi", "2i", 0.0679, 0.0488, 0.3169], ["Bi", "2i", 0.1096, 0.5459, 0.3317], ["Bi", "2i", 0.2491, 0.8732, 0.023], ["Bi", "2i", 0.2644, 0.3749, 0.0196], ["Ta", "2i", 0.4105, 0.2024, 0.6906], ["Ta", "2i", 0.4155, 0.703, 0.6865], ["O", "2i", 0.0408, 0.0875, 0.1049], ["O", "2i", 0.0947, 0.6131, 0.118], ["O", "2i", 0.1316, 0.2576, 0.651], ["O", "2i", 0.1315, 0.6565, 0.673], ["O", "2i", 0.2832, 0.2691, 0.2623], ["O", "2i", 0.2862, 0.8542, 0.2629], ["O", "2i", 0.3428, 0.9464, 0.713], ["O", "2i", 0.3884, 0.1754, 0.8947], ["O", "2i", 0.4123, 0.6335, 0.9014], ["O", "2i", 0.4821, 0.4537, 0.685], ["O", "2i", 0.4941, 0.7823, 0.4998]], "relaxed_in": "r²SCAN", "starting_structure": "a calculated one from the Materials Project"}, "values": {"host_band_gap_eV": 4.06, "stable_charges": [3, -1], "further_charges_may_be_stable": true, "transition_levels": [{"charges": "+3/-1", "above_valence_band_eV": 1.27, "below_conduction_band_eV": 2.79}]}, "ground_state": {"method": "r²SCAN", "program": "our DFT code", "energy_above_hull_meV_per_atom": 0, "magnetic_order": "none"}, "notes_on_the_results": {"notes": ["Charges from +3 to −1 were calculated, in a supercell of 68 atoms whose images lie 10.1 Å apart. There, at one mean-value k-point, away from Γ, VASP relaxed 17 defect structures with PBEsol, and then, with r²SCAN, the best at each charge that the defect held. A relaxation stops, often at its first step in the second functional, once it is predicted to gain under 4 meV more in the first or 8 meV in the second, and that gain is counted. One that runs out of steps may have up to 50 meV left. The size correction (after Kumagai and Oba) uses a static permittivity of 33 to 89 by axis. Of three sites it is on the one that is lowest at a charge of −1, by 0.60 and 0.65 eV in PBEsol. Its other charges were started only there, and on another site its levels may differ. Of the eleven sites that O has, only three were calculated.", "VASP then ran HSE06 on six of the defect's structures and on the perfect cell, with the atoms held. Those are the states that were stable in r²SCAN or might become so, and the hybrid hasn't tested any other charge. The valence-band top is the perfect cell's highest level, moved by r²SCAN's step from its k-point to the true top, and the gap of 4.1 eV is HSE06's by our DFT code. These values leave out spin–orbit coupling, which narrows the ground state's gap by 0.38 eV.", "As the Fermi level rises through the gap, the defect's charge goes from +3 to −1. (+3/−1) lies 1.27 eV above the valence-band top and 2.79 eV below the conduction-band bottom. It takes more than one electron at once (negative U), and there the charge +2 lies 1.08 eV higher, +1 lies 0.50 eV higher and 0 lies 0.33 eV higher.", "Counting from the valence-band top, the study from r²SCAN's energies, in the same gap, has (+3/−1) at 1.18 eV.", "At a charge of −1, it has 4 Bi at 2.16 to 2.44 Å, where O had 3 Bi at 2.09 to 2.49 Å. At a charge of +3, it has 2 O at 1.43 to 1.48 Å, where O had 3 Bi at 2.09 to 2.49 Å (of which 3 Bi are now 2.30 to 3.92 Å away), and lies 1.5 Å off the site, and one Bi atom has moved 0.8 Å away from the defect's site.", "No charge more positive than +3 was calculated, though it may reach one, so a level may be missing. Only the nearest neighbours are listed, so longer bonds may be left out.", "The remaining notes are on the crystal's structure and ground state.", "The ground state's band edges weren't searched for again with spin–orbit coupling, so its gap with that may be too wide.", "Without spin–orbit coupling, a wide gap in r²SCAN of an oxide of Bi is typically within about 10% of the measured edge of absorption."]}, "run_times": {"this_property": ["Our DFT code, r²SCAN single point (34 atoms, 18 k-points): 9 s on 16 vCPUs (AMD EPYC).", "Our DFT code, HSE06 single point with band energies (34 atoms, 18 k-points, bands at 2 k-points): 4.4 min on 16 vCPUs (AMD EPYC).", "Our DFT code, r²SCAN single point with band energies (34 atoms, 48 k-points, bands at 4 k-points): 16 s on 16 vCPUs (AMD EPYC).", "Our DFT code, r²SCAN DFPT Γ-point phonons, permittivity and Born charges with their ground state (34 atoms, 18 k-points, further k-points of its own for the field's response): 2.5 min on 16 vCPUs (AMD EPYC).", "pydefect, finite-size charge corrections, 30 runs: 1 to 5 s each on 4 vCPUs, summing to 78 s.", "Its runs, timed or not, include those on the perfect crystal, and the semilocal search for the defect's structures."]}}